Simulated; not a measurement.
{"formula": "HfTiMoAl", "space_group": "P4mm", "property": "electric field gradients and quadrupole couplings", "method": {"name": "r²SCAN", "program": "dft", "known_error": "In our tests on 74 crystals, 83 quadrupole couplings of various elements lay typically 10% from the measured ones, and within 25% four times in five, though small ones can be far off."}, "notes": ["The gradients are for atoms at rest. Vzz is the tensor's principal value of largest size. A coupling is the size of eQVzz/h, for the isotope's tabulated quadrupole moment Q (Stone, IAEA, INDC(NDS)-0833, 2021).", "Spin–orbit coupling is left out, which can move the gradients at and beside Hf. In our tests it moved some heavy elements' by next to nothing, and Bi's in Bi₂Se₃ by over half."], "caution": "Some of these results are doubtful; see the notes after them.", "values": {"sites": {"Hf": {"Vzz_1e21_V_per_m2": 2.09, "asymmetry": 0.0, "isotope": "177Hf", "quadrupole_coupling_size_MHz": 170, "highest_NQR_line_MHz": 36.5}, "Ti": {"Vzz_1e21_V_per_m2": 0.69, "asymmetry": 0.0, "isotope": "49Ti", "quadrupole_coupling_size_MHz": 4.11, "highest_NQR_line_MHz": 0.881}, "Mo": {"Vzz_1e21_V_per_m2": 7.54, "asymmetry": 0.0, "isotope": "95Mo", "quadrupole_coupling_size_MHz": 4.01, "highest_NQR_line_MHz": 1.2}, "Al": {"Vzz_1e21_V_per_m2": -1.27, "asymmetry": 0.0, "Vzz_axis": "along c (towards a neighbouring Mo)", "isotope": "27Al", "quadrupole_coupling_size_MHz": 4.51, "highest_NQR_line_MHz": 1.35}}}, "structure": {"cell": {"a": 3.32, "c": 6.298}, "sites": [["Hf", "1a", 0, 0, 0], ["Ti", "1a", 0, 0, 0.4718], ["Mo", "1b", 0.5, 0.5, 0.251], ["Al", "1b", 0.5, 0.5, 0.7172]], "relaxed_in": "r²SCAN", "starting_structure": "a calculated one from the Alexandria database"}, "ground_state": {"method": "r²SCAN", "program": "dft", "energy_above_hull_meV_per_atom": 14, "magnetic_order": "none"}, "notes_on_the_results": {"notes": ["By Löwdin's projections, Al's p orbital along the axis of Vzz holds 0.91 electrons, and the two across it 0.83 each on average. These counts move charge from anions to cations, so they compare only between sites with like neighbours, and to about 0.03 electron. In our tests an imbalance of under 0.2 electron followed the gradient poorly.", "At Hf, Ti and Mo, a coarser mesh of k-points may change the gradient by up to a quarter, or by 0.04 × 10²¹ V/m² where it is small."]}, "run_times": {"this_property": ["r²SCAN single point with electric field gradients (4 atoms, 14,872 k-points): 27 s on 16 vCPUs (AMD EPYC).", "r²SCAN single point with electric field gradients (4 atoms, 5,776 k-points): 38 s on 4 vCPUs (AMD EPYC).", "r²SCAN single point (4 atoms, 3,072 k-points): 25 s on 4 vCPUs (AMD EPYC).", "Together these used 11 vCPU-minutes."]}}